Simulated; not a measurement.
{"subject": "A step of wet etching: the Si–C bond of Si(OH)₂–CH₂ in the ring Si(OH)₂CH₂(SiH₂CH₂)₂, attacked in water by HF, with 3 further water molecules", "context": "The cluster is a free molecule that stands for one site of SiC or SiCO, with no lattice to hold it. The etchant is met in dilute HF. Clusters and etchants are crossed systematically, so this needn't be a workable etch, and one step's rate isn't a film's etch rate.", "cluster_smiles": "O[Si:1]1(O)C[SiH2]C[SiH2][CH2:2]1", "etchant_smiles": "[FH:3]", "numbered_atoms": "1 is the centre, 2 leaves it, and 3 or an atom like it attacks. Protons on N, O, S and halogens are free to move, so the names are of the starting forms.", "total_charge": 0, "method": {"search": "A learned potential (OrbMol-v2), with a correction for the solvent that we fitted to DFT, searched at random for the complexes, intermediates and saddles, with protons passing directly or by way of the other molecules. It kept only paths on which the named etchant breaks the named bond, though a water may bind the centre too, and which leave the cluster's other bonds whole. So an attack by another of the molecules, on another bond or on a capping group may be faster. Most of that search ran on a quicker network that we taught to copy the potential, which then refined the lowest. All structures are closed shells, so no path by way of radicals, or of the solid's own electrons and holes, was searched.", "structures_and_vibrations": "B3LYP-D4 in PySCF, in a C-PCM continuum of water with SMD's radii (but at least 2 Å for metals), then converged the lowest candidates, followed each saddle downhill to both its ends by relaxations in short steps, and gave the vibrations, by differences of its forces. Its basis is def2-SVP on H to F, and def2-TZVP on heavier atoms without the main groups' f functions, with diffuse functions on N, chalcogens and halogens. Every structure, vibration and energy here is from DFT or beyond. ", "energies": "Final energies are single points by PySCF, in the def2-TZVPD basis with density fitting, in SMD's continuum of water at 25 °C, with SMD18's radii for Br and I and at least 2 Å for each metal. Elements past Kr have def2's scalar-relativistic core potentials, and there is no other relativity, no spin–orbit coupling and no counterpoise correction. The second continuum is C-PCM, with 1.2 times the van der Waals radii (1.32 Å for H, and at least 2.4 Å for metals) and no surface tensions. The values in a vacuum are on the same structures. There most ions with two or more negative charges don't bind their last electrons, which only the basis holds in. CCSD(T) is a composite estimate of its basis limit in a vacuum, with ωB97M-V's solvation energy added: Hartree–Fock in quadruple zeta, MP2's correlation extrapolated from triple and quadruple zeta (both by PySCF), and Psi4's DLPNO-CCSD(T) less its local MP2 in triple zeta, with its normal cut-offs, but for a tight one on pairs and looser ones on triples. The bases are jun-cc-pV(n+d)Z for H, B to F and Al to Cl, cc-pwCVnZ for the d block, and aug-cc-pwCVnZ less its highest diffuse shell for the heavier p block, with core potentials from Cu on. The d block's outer cores and the heavier p block's d shells are correlated, and other cores are frozen. On 14 small reactions of ours, the local approximation was 0.014 eV (0.6% of their mean size) from canonical CCSD(T) on average, and at most 0.04 eV (3%), and bound every complex a little too weakly. ωB97M-V was repeated in def2-QZVPPD, as a check of the basis. Psi4 repeated ωB97M-V as a second code, with PCMSolver's IEF-PCM on the same spheres, in the median of five tilings. It began from PySCF's orbitals in a small basis, and took from PySCF SMD's surface tensions and any core potentials' integrals.", "charges_and_bond_orders": "Charges, Wiberg's bond orders (both in intrinsic atomic orbitals) and frontier levels are ωB97M-V's in SMD. Atoms are numbered by their lines in that point's own structure, and angles are in degrees.", "free_energies": "A free energy adds to each method's energy the zero-point and thermal terms of a rigid rotor and harmonic oscillator, with Grimme's free-rotor entropy for soft modes, at 1 mol/L. Each state is the lowest arrangement that was found for it, with no symmetry number or entropy of conformers, so values are for one bond. Changes of conformer and of hydrogen bonds, the moves of protons away from an intermediate's centre or within the reactants' and products' complexes, and a metal's uptake of water are all taken to be fast.", "barriers_and_rates": "The barrier is the largest rise in free energy along the path, from the separate reactants, their complex, or any intermediate that is reached before that rise's top. B3LYP-D4, with estimated thermal terms, judges which minima off the path are so reached. But where such a minimum seemed deep enough to raise the barrier, and its way in lay within about 30 kJ/mol of that top, ωB97M-V at 25 °C settles it for all methods. Every method's barrier is along the path that is lowest by ωB97M-V, which needn't be its own lowest. Rates are Eyring's, with no tunnelling or recrossing. The continuum is that of pure water at 25 °C at every temperature, which is a rough stand-in for a hot or concentrated bath, and its own entropy is counted in the energy. Bringing molecules together costs a gas's entropy here, so a barrier from the separate reactants probably grows too fast with temperature, by roughly 15 kJ/mol in 100 K, and these rates give no reliable activation energy."}, "known_errors": "These calculations missed their check against measurements, in every method. On 31 measured rates of molecules in water, ωB97M-V's barriers are 13 kJ/mol (17%) off on average, which is over a hundredfold in rate. It orders 49 of 53 clearly different pairs of molecules' rates rightly, but its differences are about as far off as the measured ones are large. Against 19 etch rates of Si, Ge and their compounds, each taken as one site's barrier, it's 27 kJ/mol (30%) off, and orders only 16 of 21 clear pairs rightly, so it doesn't predict selectivities. Its 22 activation energies are 30 kJ/mol (51%) too low on average. No molecule tested an oxidation, fluoride's attack on Si, or any bond of Si or Ge but Si–O, and nothing tested HfO₂, ZrO₂, a low-k film or any III–V compound but AlN. In our own tests, three new searches in place of the one, with an earlier and less thorough way of following them up, moved 102 barriers by 4 kJ/mol (6%) on average, 13 of them by over 10, and by at most 26. Converging and vibrating the structures again in a triple-zeta basis on every atom moved 21 smaller cases' barriers by 1.2 kJ/mol (1.4%) on average, and by at most 4. The forces leave out the grid's response. Adding it, on a finer grid, moved 34 structures' free energies by 0.3 kJ/mol on average (0.4% of a typical barrier), and by at most 3.", "separate_reactants": {"about": "The zero of every level is the cluster alone at 1 mol/L, and the etchant together with its waters at 1 mol/L, each in the continuum.", "cluster": {"centre": "Si2", "centre's_charge": 1.73, "centre's_neighbours": [{"atoms": "Si2–C8", "group": "CH₂(Si), which leaves", "length_ang": 1.851, "bond_order": 0.81, "charge": -1.12}, {"atoms": "Si2–O1", "group": "OH", "length_ang": 1.662, "bond_order": 0.76, "charge": -0.91, "hydrogen_bonds_accepted": 0, "angle_from_the_leaving_atom": 107}, {"atoms": "Si2–O3", "group": "OH", "length_ang": 1.665, "bond_order": 0.73, "charge": -0.91, "hydrogen_bonds_accepted": 0, "angle_from_the_leaving_atom": 106}, {"atoms": "Si2–C4", "group": "CH₂(Si)", "length_ang": 1.86, "bond_order": 0.78, "charge": -1.14, "angle_from_the_leaving_atom": 112}], "highest_filled_eV": -10.06, "lowest_empty_eV": 0.828}, "etchant_with_its_waters": {"molecules": "HF + 3 H₂O", "highest_filled_eV": -11.694}}, "mechanism": "associative: the centre takes a new group, and the bond breaks afterwards", "lowest_path_found": [{"point": "the reactants' complex", "molecules": "Si₃C₃H₁₂O₂ + HF + 3 H₂O", "free_energy_at_25_C_kJ_per_mol": {"ωB97M-V": 23.4, "PBE0-D3(BJ)": 16.8, "r²SCAN-D4": 16.2, "LC-ωPBE-D3(BJ)": 22.4, "ωB97M-V in C-PCM": 21.1}, "energy_without_thermal_terms_by_ωB97M-V_kJ_per_mol": -32.3, "centre": "Si2", "centre's_charge": 1.72, "centre's_neighbours": [{"atoms": "Si2–C8", "group": "CH₂(Si), which leaves", "length_ang": 1.857, "bond_order": 0.79, "charge": -1.13}, {"atoms": "Si2–O1", "group": "OH", "length_ang": 1.65, "bond_order": 0.78, "charge": -0.89, "hydrogen_bonds_accepted": 1, "angle_from_the_leaving_atom": 113}, {"atoms": "Si2–O3", "group": "OH", "length_ang": 1.678, "bond_order": 0.69, "charge": -0.88, "hydrogen_bonds_accepted": 1, "angle_from_the_leaving_atom": 110}, {"atoms": "Si2–C4", "group": "CH₂(Si)", "length_ang": 1.854, "bond_order": 0.8, "charge": -1.12, "angle_from_the_leaving_atom": 111}]}, {"point": "saddle 1", "what": "Between the two ends of its descents, Si2–F9 forms, H28 moves from O11 to O10 and H30 moves from F9 to O11.", "unstable_mode_per_cm": "113i", "that_mode_mostly_changes": ["Si2–F9", "O11–H28"], "free_energy_at_25_C_kJ_per_mol": {"ωB97M-V": 89.2, "PBE0-D3(BJ)": 94.0, "r²SCAN-D4": 82.8, "LC-ωPBE-D3(BJ)": 93.1, "ωB97M-V in C-PCM": 103.5}, "energy_without_thermal_terms_by_ωB97M-V_kJ_per_mol": 29.9, "centre": "Si2", "centre's_charge": 1.69, "centre's_neighbours": [{"atoms": "Si2–C8", "group": "CH₂(Si), which leaves", "length_ang": 1.872, "bond_order": 0.79, "charge": -1.1}, {"atoms": "Si2–O1", "group": "OH", "length_ang": 1.714, "bond_order": 0.67, "charge": -0.94, "hydrogen_bonds_accepted": 0, "angle_from_the_leaving_atom": 102}, {"atoms": "Si2–O3", "group": "OH", "length_ang": 1.713, "bond_order": 0.65, "charge": -0.83, "hydrogen_bonds_accepted": 1, "angle_from_the_leaving_atom": 113}, {"atoms": "Si2–C4", "group": "CH₂(Si)", "length_ang": 1.867, "bond_order": 0.8, "charge": -1.1, "angle_from_the_leaving_atom": 123}, {"atoms": "Si2–F9", "group": "F", "length_ang": 2.224, "bond_order": 0.18, "charge": -0.63, "hydrogen_bonds_accepted": 2, "angle_from_the_leaving_atom": 81}], "other_changing_bonds": [{"atoms": "F9–H30", "length_ang": 1.5, "bond_order": 0.16}, {"atoms": "O10–H28", "length_ang": 1.093, "bond_order": 0.54}, {"atoms": "O11–H28", "length_ang": 1.367, "bond_order": 0.29}]}, {"point": "intermediate 1", "what": "an adduct", "molecules": "Si₃C₃H₁₂O₂F⁻ + H₃O⁺ + 2 H₂O", "free_energy_at_25_C_kJ_per_mol": {"ωB97M-V": 77.1, "PBE0-D3(BJ)": 78.0, "r²SCAN-D4": 71.0, "LC-ωPBE-D3(BJ)": 80.1, "ωB97M-V in C-PCM": 79.9}, "energy_without_thermal_terms_by_ωB97M-V_kJ_per_mol": 14.8, "centre": "Si2", "centre's_charge": 1.71, "centre's_neighbours": [{"atoms": "Si2–C8", "group": "CH₂(Si), which leaves", "length_ang": 1.89, "bond_order": 0.76, "charge": -1.1}, {"atoms": "Si2–O1", "group": "OH", "length_ang": 1.734, "bond_order": 0.64, "charge": -0.83, "hydrogen_bonds_accepted": 1, "angle_from_the_leaving_atom": 119}, {"atoms": "Si2–O3", "group": "OH", "length_ang": 1.804, "bond_order": 0.51, "charge": -0.89, "hydrogen_bonds_accepted": 1, "angle_from_the_leaving_atom": 90}, {"atoms": "Si2–C4", "group": "CH₂(Si)", "length_ang": 1.893, "bond_order": 0.77, "charge": -1.1, "angle_from_the_leaving_atom": 123}, {"atoms": "Si2–F9", "group": "F", "length_ang": 1.793, "bond_order": 0.43, "charge": -0.69, "hydrogen_bonds_accepted": 0, "angle_from_the_leaving_atom": 91}]}, {"point": "saddle 2", "what": "Between the two ends of its descents, Si2–C8 breaks, H13 moves from O1 to C8 and H28 moves from O11 to O1.", "unstable_mode_per_cm": "307i", "that_mode_mostly_changes": ["C8–H13", "Si2–C8"], "free_energy_at_25_C_kJ_per_mol": {"ωB97M-V": 169.9, "PBE0-D3(BJ)": 166.4, "r²SCAN-D4": 156.9, "LC-ωPBE-D3(BJ)": 183.1, "ωB97M-V in C-PCM": 174.5}, "energy_without_thermal_terms_by_ωB97M-V_kJ_per_mol": 116.0, "centre": "Si2", "centre's_charge": 1.84, "centre's_neighbours": [{"atoms": "Si2–C8", "group": "CH₂(Si), which leaves", "length_ang": 2.835, "bond_order": 0.15, "charge": -1.23}, {"atoms": "Si2–O1", "group": "OH", "length_ang": 1.67, "bond_order": 0.7, "charge": -0.89, "hydrogen_bonds_accepted": 1, "angle_from_the_leaving_atom": 69}, {"atoms": "Si2–O3", "group": "OH", "length_ang": 1.663, "bond_order": 0.72, "charge": -0.87, "hydrogen_bonds_accepted": 1, "angle_from_the_leaving_atom": 86}, {"atoms": "Si2–C4", "group": "CH₂(Si)", "length_ang": 1.848, "bond_order": 0.81, "charge": -1.12, "angle_from_the_leaving_atom": 87}, {"atoms": "Si2–F9", "group": "F", "length_ang": 1.647, "bond_order": 0.58, "charge": -0.61, "hydrogen_bonds_accepted": 0, "angle_from_the_leaving_atom": 166}], "other_changing_bonds": [{"atoms": "O1–H13", "length_ang": 1.027, "bond_order": 0.66}, {"atoms": "O1–H28", "length_ang": 1.546, "bond_order": 0.18}, {"atoms": "C8–H13", "length_ang": 1.796, "bond_order": 0.14}, {"atoms": "O11–H28", "length_ang": 1.028, "bond_order": 0.65}]}, {"point": "the products' complex", "molecules": "Si₃C₃H₁₃O₂F + 3 H₂O", "free_energy_at_25_C_kJ_per_mol": {"ωB97M-V": -82.8, "PBE0-D3(BJ)": -73.3, "r²SCAN-D4": -84.2, "LC-ωPBE-D3(BJ)": -71.3, "ωB97M-V in C-PCM": -84.4}, "energy_without_thermal_terms_by_ωB97M-V_kJ_per_mol": -137.3, "centre": "Si2", "centre's_charge": 1.87, "centre's_neighbours": [{"atoms": "Si2–C8", "group": "CH₃(Si), which leaves", "length_ang": 4.382, "bond_order": 0, "charge": -0.89}, {"atoms": "Si2–O1", "group": "OH", "length_ang": 1.627, "bond_order": 0.8, "charge": -0.93, "hydrogen_bonds_accepted": 0}, {"atoms": "Si2–O3", "group": "OH", "length_ang": 1.632, "bond_order": 0.79, "charge": -0.93, "hydrogen_bonds_accepted": 0}, {"atoms": "Si2–C4", "group": "CH₂(Si)", "length_ang": 1.832, "bond_order": 0.81, "charge": -1.13}, {"atoms": "Si2–F9", "group": "F", "length_ang": 1.644, "bond_order": 0.58, "charge": -0.58, "hydrogen_bonds_accepted": 1}]}], "barrier": {"at_25_C_kJ_per_mol": {"ωB97M-V": 169.9, "PBE0-D3(BJ)": 166.4, "r²SCAN-D4": 156.9, "LC-ωPBE-D3(BJ)": 183.1, "ωB97M-V in C-PCM": 174.5}, "range_over_the_methods_kJ_per_mol": 26.2, "that_range_as_percent_of_ωB97M-V's_barrier": 15, "by_ωB97M-V_it_runs": "from the separate reactants to saddle 2", "its_parts_by_ωB97M-V_kJ_per_mol": {"energy_in_a_vacuum": 116.3, "the_continuum": -0.3, "zero_point_energy": 3.2, "thermal_enthalpy": -0.4, "minus_T_times_entropy": 51.2}, "the_same_rise_by_the_structures'_B3LYP-D4_kJ_per_mol": 181.8, "the_same_rise_in_repeats_kJ_per_mol": {"ωB97M-V/def2-QZVPPD": 169.5, "ωB97M-V by Psi4": 170.5}}, "rates": [{"celsius": 25, "barrier_by_ωB97M-V_kJ_per_mol": 169.9, "log10_of_the_rate_per_second_with_1_mol_per_L_of_etchant": {"ωB97M-V": -17.0, "PBE0-D3(BJ)": -16.4, "r²SCAN-D4": -14.7, "LC-ωPBE-D3(BJ)": -19.3, "ωB97M-V in C-PCM": -17.8}, "log10_of_the_dilute_rate_constant_from_the_separate_reactants_by_ωB97M-V_L_per_mol_s": -17.0}, {"celsius": 80, "barrier_by_ωB97M-V_kJ_per_mol": 180.2, "log10_of_the_rate_per_second_with_1_mol_per_L_of_etchant": {"ωB97M-V": -13.8, "PBE0-D3(BJ)": -13.3, "r²SCAN-D4": -11.9, "LC-ωPBE-D3(BJ)": -15.7, "ωB97M-V in C-PCM": -14.5}}], "another_path": {"mechanism": "dissociative: the bond breaks before the new group binds", "points": ["the reactants' complex", {"point": "saddle 3", "what": "Between the two ends of its descents, Si2–C8 breaks, H14 moves from O3 to F9, H27 moves from O12 to C8 and H30 moves from F9 to O12.", "unstable_mode_per_cm": "768i", "that_mode_mostly_changes": ["O12–H27", "C8–H27"], "free_energy_at_25_C_kJ_per_mol": {"ωB97M-V": 184.4, "PBE0-D3(BJ)": 174.7, "r²SCAN-D4": 163.1, "LC-ωPBE-D3(BJ)": 183.6, "ωB97M-V in C-PCM": 187.6}, "energy_without_thermal_terms_by_ωB97M-V_kJ_per_mol": 129.9, "centre": "Si2", "centre's_charge": 1.76, "centre's_neighbours": [{"atoms": "Si2–C8", "group": "CH₃(Si), which leaves", "length_ang": 2.032, "bond_order": 0.44, "charge": -1.11}, {"atoms": "Si2–O1", "group": "OH", "length_ang": 1.621, "bond_order": 0.84, "charge": -0.91, "hydrogen_bonds_accepted": 0, "angle_from_the_leaving_atom": 108}, {"atoms": "Si2–O3", "group": "OH", "length_ang": 1.615, "bond_order": 0.84, "charge": -0.93, "hydrogen_bonds_accepted": 0, "angle_from_the_leaving_atom": 107}, {"atoms": "Si2–C4", "group": "CH₂(Si)", "length_ang": 1.839, "bond_order": 0.84, "charge": -1.11, "angle_from_the_leaving_atom": 104}], "other_changing_bonds": [{"atoms": "C8–H27", "length_ang": 1.269, "bond_order": 0.52}, {"atoms": "O12–H27", "length_ang": 1.461, "bond_order": 0.23}]}, {"point": "intermediate 2", "what": "an intermediate with the bond broken and nothing in its place", "molecules": "Si₃C₃H₁₂O₂ + HF + 3 H₂O", "free_energy_at_25_C_kJ_per_mol": {"ωB97M-V": 108.9, "PBE0-D3(BJ)": 102.0, "r²SCAN-D4": 92.7, "LC-ωPBE-D3(BJ)": 113.2, "ωB97M-V in C-PCM": 112.8}, "energy_without_thermal_terms_by_ωB97M-V_kJ_per_mol": 65.0, "centre": "Si2", "centre's_charge": 1.75, "centre's_neighbours": [{"atoms": "Si2–C8", "group": "CH₃(Si), which leaves", "length_ang": 3.85, "bond_order": 0, "charge": -0.89}, {"atoms": "Si2–O1", "group": "OH", "length_ang": 1.611, "bond_order": 0.87, "charge": -0.9, "hydrogen_bonds_accepted": 0, "angle_from_the_leaving_atom": 129}, {"atoms": "Si2–O3", "group": "O", "length_ang": 1.572, "bond_order": 1.02, "charge": -0.97, "hydrogen_bonds_accepted": 2, "angle_from_the_leaving_atom": 66}, {"atoms": "Si2–C4", "group": "CH₂(Si)", "length_ang": 1.827, "bond_order": 0.87, "charge": -1.12, "angle_from_the_leaving_atom": 99}]}, {"point": "saddle 4", "what": "Between the two ends of its descents, Si2–F9 forms, H13 moves from F9 to O12 and H27 moves from O12 to O1.", "unstable_mode_per_cm": "152i", "that_mode_mostly_changes": ["Si2–F9"], "free_energy_at_25_C_kJ_per_mol": {"ωB97M-V": 126.3, "PBE0-D3(BJ)": 125.4, "r²SCAN-D4": 110.6, "LC-ωPBE-D3(BJ)": 135.6, "ωB97M-V in C-PCM": 129.7}, "energy_without_thermal_terms_by_ωB97M-V_kJ_per_mol": 79.3, "centre": "Si2", "centre's_charge": 1.74, "centre's_neighbours": [{"atoms": "Si2–C8", "group": "CH₃(Si), which leaves", "length_ang": 4.106, "bond_order": 0, "charge": -0.89}, {"atoms": "Si2–O1", "group": "O", "length_ang": 1.554, "bond_order": 1.17, "charge": -1.06, "hydrogen_bonds_accepted": 1, "angle_from_the_leaving_atom": 117}, {"atoms": "Si2–O3", "group": "OH", "length_ang": 1.608, "bond_order": 0.85, "charge": -0.91, "hydrogen_bonds_accepted": 0, "angle_from_the_leaving_atom": 58}, {"atoms": "Si2–C4", "group": "CH₂(Si)", "length_ang": 1.832, "bond_order": 0.83, "charge": -1.14, "angle_from_the_leaving_atom": 96}, {"atoms": "Si2–F9", "group": "FH", "length_ang": 2.66, "bond_order": 0.09, "charge": -0.56, "hydrogen_bonds_accepted": 1, "angle_from_the_leaving_atom": 145}], "other_changing_bonds": [{"atoms": "O1–H27", "length_ang": 1.567, "bond_order": 0.16}, {"atoms": "F9–H13", "length_ang": 1.09, "bond_order": 0.46}, {"atoms": "O12–H13", "length_ang": 1.275, "bond_order": 0.36}, {"atoms": "O12–H27", "length_ang": 1.021, "bond_order": 0.67}]}, "the products' complex"], "barrier_at_25_C_kJ_per_mol": {"ωB97M-V": 184.4, "PBE0-D3(BJ)": 174.7, "r²SCAN-D4": 163.1, "LC-ωPBE-D3(BJ)": 183.6, "ωB97M-V in C-PCM": 187.6}}, "net_reaction": {"about": "That bond's reaction with the neutral reagent, between separate molecules in the continuum with no explicit water, each at 1 mol/L but for water, which is pure. Against eight measured equilibria, ωB97M-V's net reactions are 28 kJ/mol (109%) too favourable for the four in which HF replaces a borate's OH, and 6 (47%) off on average for the rest. Against the NBS tables (Wagman et al., J. Phys. Chem. Ref. Data 11, Suppl. 2, 1982), ωB97M-V in SMD hydrates a lone HF 14 kJ/mol (43%) too weakly, and a water 4 kJ/mol (16%) too strongly, which by itself makes the side with HF too high.", "smiles": "F + O[Si]1(O)C[SiH2]C[SiH2]C1 >> C[SiH2]C[SiH2]C[Si](O)(O)F", "free_energy_at_25_C_kJ_per_mol": {"ωB97M-V": -109.2, "PBE0-D3(BJ)": -102.5, "r²SCAN-D4": -115.4, "LC-ωPBE-D3(BJ)": -101.5, "CCSD(T)": -107.8, "ωB97M-V in C-PCM": -107.3}, "energy_without_thermal_terms_by_ωB97M-V_kJ_per_mol": -145.7}, "other_saddles_or_held_points": {"about": "These are the structures' own B3LYP-D4 energies, with no thermal terms, above the reactants' complex. None is on the paths above.", "list": [{"between": ["the products' complex", "an intermediate with the bond broken and nothing in its place"], "is_a_saddle": true, "energy_kJ_per_mol": 121.8, "changing_bonds_ang": ["Si–F 2.41"]}, {"between": ["the reactants' complex", "an intermediate with the bond broken and nothing in its place"], "is_a_saddle": true, "energy_kJ_per_mol": 167.5, "changing_bonds_ang": ["Si–C 2.01", "C–H 1.27", "O–H 1.46"]}]}, "starts_in_the_search": 8316, "series": ["Si(OH)₂ in a ring of CH₂ and SiH₂, in which what changes is the ring's size", "Si(OH)₂–CH₂ in the ring Si(OH)₂CH₂(SiH₂CH₂)₂ with each etchant"], "structures_ang": {"the separate cluster": ["O 2.852 -0.506 0.978", "Si 1.213 -0.507 0.707", "O 0.472 -1.653 1.661", "C 0.466 1.160 1.052", "Si -1.339 1.298 0.549", "C -1.546 0.743 -1.230", "Si -0.847 -0.956 -1.606", "C 0.942 -1.050 -1.042", "H 3.183 -0.092 1.790", "H 0.344 -1.451 2.600", "H 1.036 1.920 0.487", "H 0.571 1.407 2.124", "H -1.820 2.698 0.717", "H -2.170 0.443 1.441", "H -1.017 1.473 -1.871", "H -2.613 0.778 -1.512", "H -1.649 -1.994 -0.903", "H -0.940 -1.247 -3.064", "H 1.325 -2.076 -1.182", "H 1.537 -0.388 -1.696"], "the reactants' complex": ["O 0.116 -0.978 1.456", "Si 0.138 0.177 0.278", "O -0.491 -0.606 -1.066", "C -0.969 1.569 0.802", "Si -0.986 3.037 -0.370", "C 0.772 3.603 -0.697", "Si 1.908 2.240 -1.303", "C 1.847 0.793 -0.105", "F -0.098 -4.570 -0.566", "O -2.275 -2.303 1.886", "O 1.595 -3.177 1.058", "O -1.829 -2.941 -0.707", "H 0.695 -1.781 1.324", "H -0.509 -0.160 -1.926", "H -0.608 1.933 1.782", "H -1.997 1.195 0.951", "H -1.804 4.144 0.196", "H -1.621 2.635 -1.657", "H 1.186 3.994 0.251", "H 0.769 4.438 -1.419", "H 1.457 1.784 -2.648", "H 3.304 2.736 -1.452", "H 2.472 -0.035 -0.481", "H 2.296 1.136 0.846", "H -0.878 -3.859 -0.638", "H -2.999 -1.678 2.048", "H -1.458 -1.751 1.861", "H 1.062 -3.730 0.444", "H 2.412 -2.978 0.575", "H -1.377 -2.093 -0.949", "H -2.134 -2.778 0.226"], "saddle 1": ["O -2.791 0.576 0.807", "Si -1.149 0.194 0.502", "O -0.496 0.776 1.976", "C -1.332 -1.660 0.376", "Si -0.668 -2.445 -1.191", "C -0.857 -1.307 -2.670", "Si -0.111 0.403 -2.494", "C -0.753 1.284 -0.968", "F 0.990 -0.355 0.235", "O 1.509 2.305 2.188", "O 2.703 1.468 0.219", "O 1.905 -1.625 2.349", "H 0.680 1.678 2.145", "H -1.188 1.049 2.598", "H -0.810 -2.124 1.229", "H -2.401 -1.912 0.475", "H -1.429 -3.703 -1.463", "H 0.751 -2.861 -1.042", "H -0.447 -1.798 -3.569", "H -1.942 -1.176 -2.847", "H -0.464 1.206 -3.704", "H 1.373 0.318 -2.491", "H 0.003 2.028 -0.666", "H -1.662 1.845 -1.245", "H -3.012 1.517 0.753", "H 2.004 2.088 2.997", "H 1.307 -1.384 3.070", "H 2.114 2.015 1.324", "H 2.593 2.051 -0.549", "H 2.043 0.705 0.097", "H 1.536 -1.157 1.557"], "intermediate 1": ["O -1.946 0.299 -0.190", "Si -0.599 -0.637 0.372", "O 0.455 0.816 0.191", "C -0.299 -0.735 2.239", "Si 1.429 -1.288 2.699", "C 2.062 -2.616 1.535", "Si 2.140 -2.070 -0.259", "C 0.457 -1.560 -0.895", "F -1.739 -2.018 0.466", "O -1.753 1.854 -2.170", "O -2.725 4.220 -1.653", "O 0.784 1.947 -2.126", "H -1.876 1.228 -1.343", "H 0.273 1.517 0.833", "H -0.452 0.262 2.688", "H -1.018 -1.422 2.713", "H 1.458 -1.796 4.103", "H 2.370 -0.132 2.659", "H 3.062 -2.952 1.864", "H 1.387 -3.489 1.603", "H 2.702 -3.173 -1.095", "H 3.103 -0.938 -0.371", "H 0.621 -0.913 -1.773", "H -0.067 -2.463 -1.242", "H -2.758 -0.229 -0.230", "H -2.135 2.765 -1.946", "H -0.727 1.949 -2.272", "H -2.482 4.539 -0.768", "H -3.696 4.232 -1.664", "H 1.204 1.326 -2.740", "H 0.764 1.478 -1.226"], "saddle 2": ["O -0.461 0.931 1.229", "Si 0.531 -0.210 0.520", "O -0.273 -1.321 -0.421", "C 2.258 0.255 0.060", "Si 2.886 -0.234 -1.645", "C 2.110 0.788 -2.998", "Si 0.232 0.941 -2.931", "C -0.326 1.708 -1.383", "F 0.726 -1.192 1.829", "O -2.718 -2.030 0.721", "O -2.608 0.000 2.291", "O -2.048 -0.765 4.694", "H -0.620 1.475 0.373", "H -0.482 -1.043 -1.332", "H 2.934 -0.190 0.812", "H 2.358 1.350 0.142", "H 4.369 -0.076 -1.655", "H 2.615 -1.681 -1.876", "H 2.424 0.388 -3.978", "H 2.520 1.812 -2.924", "H -0.336 -0.455 -3.043", "H -0.187 1.553 -4.245", "H -1.418 1.897 -1.413", "H 0.186 2.679 -1.238", "H -2.660 -2.890 1.166", "H -1.852 -1.910 0.264", "H -2.154 -0.054 5.346", "H -1.763 0.440 1.904", "H -2.739 -0.849 1.725", "H -2.387 -0.292 3.245", "H -1.116 -1.030 4.762"], "the products' complex": ["O 0.350 0.618 -0.834", "Si -0.550 0.811 0.507", "O -2.056 0.199 0.366", "C 0.295 0.144 1.990", "Si 0.326 -1.727 2.193", "C 1.032 -2.614 0.705", "Si 2.884 -2.517 0.428", "C 3.522 -0.776 0.186", "F -0.740 2.433 0.699", "O -3.313 1.263 -1.795", "O -2.733 3.770 -0.917", "O -0.994 0.685 -3.158", "H -3.256 2.218 -1.535", "H -2.613 0.495 -0.398", "H 1.334 0.516 1.986", "H -0.193 0.567 2.886", "H -1.063 -2.196 2.450", "H 1.128 -2.059 3.403", "H 0.516 -2.254 -0.203", "H 0.777 -3.685 0.807", "H 3.239 -3.339 -0.764", "H 3.572 -3.139 1.596", "H 4.608 -0.789 -0.003", "H 3.027 -0.296 -0.673", "H 3.337 -0.156 1.077", "H -0.748 1.427 -3.731", "H -4.232 1.100 -2.056", "H -2.060 3.502 -0.266", "H -3.407 4.237 -0.399", "H -1.894 0.906 -2.820", "H -0.094 0.657 -1.727"], "saddle 3": ["O 1.742 -0.836 0.802", "Si 0.453 -0.760 -0.178", "O -1.002 -0.849 0.517", "C 0.603 -2.040 -1.491", "Si -0.340 -1.771 -3.100", "C -1.701 -0.518 -2.816", "Si -1.039 1.140 -2.270", "C 0.532 0.999 -1.191", "F -1.703 0.725 2.331", "O 1.931 0.599 3.044", "O -0.301 -0.130 4.357", "O 0.282 1.981 1.321", "H 2.747 0.638 3.564", "H -1.318 -0.236 1.264", "H 0.244 -2.975 -1.023", "H 1.672 -2.186 -1.716", "H 0.601 -1.242 -4.124", "H -0.880 -3.061 -3.601", "H -2.290 -0.373 -3.738", "H -2.384 -0.915 -2.046", "H -2.021 1.904 -1.462", "H -0.656 1.946 -3.455", "H 1.445 0.636 -1.700", "H 0.825 2.071 -1.121", "H 1.835 -0.327 1.654", "H 1.199 0.324 3.660", "H 0.496 1.318 0.037", "H -0.908 0.200 3.638", "H -0.533 0.380 5.147", "H -0.542 1.604 1.757", "H 1.009 1.752 1.941"], "intermediate 2": ["O -2.655 1.033 0.506", "Si -1.193 0.358 0.521", "O 0.043 1.227 0.957", "C -1.195 -1.446 0.811", "Si 0.037 -2.483 -0.171", "C -0.138 -2.062 -1.993", "Si -0.059 -0.246 -2.351", "C 1.595 0.552 -2.127", "F 0.049 3.591 0.989", "O -2.632 3.677 0.480", "O 2.403 0.214 1.813", "O 1.552 -1.750 3.572", "H -2.818 4.050 -0.396", "H 0.069 2.521 0.977", "H -2.211 -1.819 0.593", "H -1.006 -1.599 1.889", "H 1.416 -2.187 0.286", "H -0.244 -3.919 0.068", "H -1.110 -2.448 -2.347", "H 0.653 -2.574 -2.570", "H -0.989 0.390 -1.270", "H -0.774 0.174 -3.577", "H 2.268 0.224 -2.937", "H 2.043 0.262 -1.164", "H 1.511 1.649 -2.164", "H -1.673 3.838 0.631", "H -2.720 2.039 0.470", "H 2.825 -0.191 1.040", "H 1.553 0.586 1.467", "H 1.532 -2.582 3.076", "H 1.869 -1.079 2.920"], "saddle 4": ["O -1.717 1.064 -0.770", "Si -0.722 0.087 -0.084", "O 0.615 0.561 0.674", "C -0.997 -1.712 0.126", "Si 0.469 -2.861 -0.152", "C 1.069 -2.704 -1.919", "Si 1.418 -0.950 -2.447", "C 3.005 -0.257 -1.770", "F -2.064 0.559 2.164", "O 0.991 3.106 1.176", "O -0.765 2.764 3.225", "O -3.641 1.641 0.796", "H -2.879 1.045 1.627", "H 1.872 3.314 1.523", "H -1.346 -1.852 1.165", "H -1.822 -2.016 -0.540", "H 0.040 -4.255 0.133", "H 1.554 -2.516 0.802", "H 0.281 -3.114 -2.575", "H 1.973 -3.321 -2.067", "H 1.318 -0.773 -3.918", "H 0.270 -0.120 -1.905", "H 3.093 0.818 -1.994", "H 3.866 -0.777 -2.223", "H 3.054 -0.391 -0.679", "H 0.821 1.537 0.804", "H -3.011 1.486 0.007", "H 0.387 3.113 1.963", "H -1.243 1.973 2.896", "H -1.450 3.441 3.336", "H -4.440 1.114 0.627"]}, "run_times": ["search by a learned potential (OrbMol-v2) plus a model of solvation (31 atoms): 602 s on 32 vCPUs (AMD EPYC).", "convergence of saddles, with the descents to their ends, by B3LYP-D4 in C-PCM water, in PySCF, 7 runs (31 atoms): 697 to 1,361 s each on 8 vCPUs (AMD EPYC, Intel Xeon).", "relaxation of the lowest candidates by B3LYP-D4 in C-PCM water, in PySCF, 6 runs (20 to 31 atoms): 223 to 673 s each on 8 vCPUs (AMD EPYC, Intel Xeon).", "vibrations by B3LYP-D4 in C-PCM water, in PySCF, 8 runs (31 atoms): 562 to 1,111 s each on 32 vCPUs (AMD EPYC, Intel Xeon).", "def2-TZVPD single points in PySCF, in four functionals in SMD water, and in ωB97M-V also in C-PCM and a vacuum, 10 runs (31 atoms): 492 to 886 s each on 8 vCPUs (AMD EPYC, Intel Xeon).", "search by a learned potential (OrbMol-v2) plus a model of solvation, 3 runs (11 to 22 atoms): 227 to 287 s each on 16 vCPUs (AMD EPYC).", "vibrations by B3LYP-D4 in C-PCM water, in PySCF, 2 runs (20 to 22 atoms): 325 to 376 s each on 16 vCPUs (AMD EPYC).", "relaxation of the lowest candidates by B3LYP-D4 in C-PCM water, in PySCF, 2 runs (2 to 11 atoms): 12 to 117 s each on 4 vCPUs (AMD EPYC).", "vibrations by B3LYP-D4 in C-PCM water, in PySCF, 2 runs (2 to 11 atoms): 7 to 113 s each on 4 vCPUs (AMD EPYC).", "search by a learned potential (OrbMol-v2) plus a model of solvation (2 atoms): 11 s on 4 vCPUs (AMD EPYC).", "ωB97M-V/def2-QZVPPD single point in SMD water, in PySCF, 8 runs (31 atoms): 338 to 591 s each on 16 vCPUs (AMD EPYC, Intel Xeon).", "def2-TZVPD single points in PySCF, in four functionals in SMD water, and in ωB97M-V also in C-PCM and a vacuum, 4 runs (2 to 22 atoms): 11 to 498 s each on 4 vCPUs (AMD EPYC).", "ωB97M-V/def2-QZVPPD single point in SMD water, in PySCF (20 atoms): 170 s on 8 vCPUs (AMD EPYC).", "ωB97M-V/def2-QZVPPD single point in SMD water, in PySCF (11 atoms): 45 s on 4 vCPUs (Intel Xeon)."]}